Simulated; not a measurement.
{"formula": "LaB4", "space_group": "P4/mbm", "property": "relaxed structure and ground state", "method": {"name": "revPBE+D3", "program": "dft", "in_general": "The crystal is relaxed with density functional theory in a plane-wave PAW code, using revPBE+D3, with spin. That is revPBE, a GGA functional, with the D3(BJ) correction for dispersion forces. DFT starts from a learned potential's guess (PET-MAD or PET-OMat) where that lies near the starting structure, and from the starting structure too where the guess goes far. A few collinear magnetic orders are tried wherever a moment survives, and the relaxation keeps the starting symmetry unless such an order lowers it. All this is at 0 K, for perfectly ordered crystals, without zero-point energy, spin–orbit coupling or a Hubbard U."}, "structure": {"cell": {"a": 7.23, "c": 4.144}, "sites": [["La", "4g", 0.1834, 0.6834, 0], ["B", "4e", 0, 0, 0.2054], ["B", "4h", 0.4117, 0.9117, 0.5], ["B", "8j", 0.0393, 0.1743, 0.5]], "relaxed_in": "revPBE+D3", "starting_structure": "a measured one from the Crystallography Open Database", "before_relaxation": {"space_group": "P4/mbm", "cell": {"a": 7.324, "c": 4.181}, "sites": [["La", "4g", 0.1834, 0.6834, 0], ["B", "4e", 0, 0, 0.2088], ["B", "4h", 0.4116, 0.9116, 0.5], ["B", "8j", 0.0394, 0.1743, 0.5]]}}, "values": {"volume_Å3_per_atom": 10.83, "density_g_per_cm3": 5.59, "formation_energy_eV_per_atom": -0.622, "band_gap_eV": 0.0, "magnetic_order": "none"}, "measured": ["Measured at an unlisted temperature: a = 7.324 Å and c = 4.181 Å (Kato et al., Acta Crystallographica B, 1974; COD 2105437). The relaxed volume is 3.4% smaller. In the measured cell, the relaxed fractional coordinates put every atom within 0.02 Å of its measured place."], "notes_on_the_results": {"notes": ["Relaxed LaB₄: space group P4/mbm, 20 atoms in the primitive cell, 10.83 Å³ per atom, 5.59 g/cm³", "Neighbours: La has 18 B at 2.78 to 3.12 Å and 5 La (4 at 3.74 and 1 at 3.75 Å). B1 has 5 B (1 at 1.70 and 4 at 1.78 Å) and 4 La at 2.78 Å. B2 has 3 B (2 at 1.75 and 1 at 1.81 Å) and 6 La (4 at 2.94 and 2 at 3.12 Å). B3 has 5 B (1 at 1.75, 2 at 1.78 and 2 at 1.83 Å) and 4 La (2 at 2.82 and 2 at 2.88 Å).", "Formation energy: −0.622 eV per atom, from double hcp La (space group P6_3/mmc) and α-rhombohedral B (space group R-3m).", "Magnetism: no moments survive from a start with parallel spins.", "Band gap (revPBE+D3): none, as the valence and conduction bands overlap, by at least 0.63 eV. The density of states at the Fermi level, averaged over about 0.1 eV, is 0.12 per eV per atom."]}, "run_times": {"this_calculation": ["revPBE+D3 single point, 4 runs (20 atoms): from 6 s (160 k-points, light settings) to 15 s (54 k-points, spin-polarised) on 4 vCPUs, summing to 39 s.", "revPBE+D3 relaxation (20 atoms, 160 k-points, 6 steps): 5 s on 16 vCPUs (AMD EPYC).", "revPBE+D3 single point with band energies, 2 runs (20 atoms, 192 k-points): 7 s (bands at 128 k-points) and 11 s (bands at 338 k-points) on 16 vCPUs.", "revPBE+D3 single point with band energies, 2 runs (20 atoms, 192 k-points): 10 s (bands at 11 k-points) and 11 s (bands at 23 k-points) on 4 vCPUs (AMD EPYC).", "s-dftd3, D3 dispersion energies at several volumes (20 atoms): 1 s on 4 vCPUs (AMD EPYC).", "Together these used 10 vCPU-minutes."]}}